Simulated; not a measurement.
{"formula": "Ca3MgSc3Te8", "space_group": "R-3m", "property": "relaxed structure and formation energy", "method": {"name": "r²SCAN+rVV10", "program": "dft"}, "notes": ["A learned potential took the relaxation's first steps, and DFT finished it. No distortion of lower symmetry was looked for, except any that an order of spins or orbitals brings, so the crystal may be unstable against one.", "The values with spin–orbit coupling rest on a further run, with no atom moved. All the others leave it out.", "The hull is built from a list of measured and predicted phases of these elements, in the same method. Most of those were relaxed by a learned potential and then loosely by DFT, which in a few left the potential's cell as it was.", "In our tests the cohesive energies of 22 transition metals missed by 0.4 eV per atom on average, and a compound carries its elements' errors in proportion.", "The states at the Fermi level are averaged over about 0.1 eV.", "A label such as Te1 counts that element's sites, in the structure's order.", "Our list of phases has no other structure of this formula, so none was compared."], "values": {"formation_energy_eV_per_atom": -1.524, "energy_above_hull_meV_per_atom": 63, "cohesive_energy_eV_per_atom": 4.27, "band_gap_eV": 0.0, "states_at_fermi_level_per_eV_per_atom": 0.28, "unenhanced_sommerfeld_coefficient_mJ_per_K2_per_mol_of_atoms": 0.67, "density_g_per_cm3": 4.85, "volume_Å3_per_atom": 29.65, "magnetic_order": "none", "formation_energy_with_spin_orbit_eV_per_atom": -1.515, "band_gap_with_spin_orbit_eV": 0.0, "states_at_fermi_level_with_spin_orbit_per_eV_per_atom": 0.28, "dimensions_of_bonding": 3, "is_polar": false, "nearest_neighbours_Å": {"Sc–Te": 2.94, "Mg–Te": 2.99, "Ca–Te": 3.11}, "neighbours": {"Ca": "6 Te (2 at 3.11 and 4 at 3.13 Å) [CaTe₆ octahedron, angles 86 to 94°]", "Mg": "6 Te at 2.99 Å [MgTe₆ octahedron]", "Sc": "6 Te (4 at 2.94 and 2 at 2.95 Å) [ScTe₆ octahedron]", "Te1": "3 Sc at 2.95 Å and 3 Ca at 3.11 Å", "Te2": "2 Sc at 2.94 Å, 1 Mg at 2.99 Å and 2 Ca at 3.13 Å"}, "lowest_mixture_of_other_formulas": [{"formula": "Sc3Te4", "space_group": "Pbam", "share_of_atoms": 0.467, "formation_energy_eV_per_atom": -1.455, "structure_is_by_analogy": true}, {"formula": "CaTe", "space_group": "Fm-3m", "share_of_atoms": 0.4, "formation_energy_eV_per_atom": -1.927, "structure_is_from": "the Materials Project"}, {"formula": "MgTe", "space_group": "P6_3mc", "share_of_atoms": 0.133, "formation_energy_eV_per_atom": -1.029, "structure_is_from": "the Materials Project"}], "energy_above_that_mixture_meV_per_atom": 63}, "structure": {"cell": {"a": 8.477, "c": 21.438}, "sites": [["Ca", "9d", 0.5, 0, 0.5], ["Mg", "3a", 0, 0, 0], ["Sc", "9e", 0.5, 0, 0], ["Te", "6c", 0, 0, 0.2562], ["Te", "18h", 0.1637, 0.8363, 0.5894]], "relaxed_in": "r²SCAN+rVV10", "before_relaxation": {"source": "a calculated one from the Alexandria database", "space_group": "R-3m", "cell": {"a": 8.524, "c": 21.638}, "sites": [["Ca", "9d", 0.5, 0, 0.5], ["Mg", "3a", 0, 0, 0], ["Sc", "9e", 0.5, 0, 0], ["Te", "6c", 0, 0, 0.2565], ["Te", "18h", 0.1637, 0.8363, 0.5898]]}}, "notes_on_the_results": {"notes": ["Through its 6 Te, Ca shares edges with 4 Ca, 2 Mg and 4 Sc, and corners with 6 Sc. Through its 6 Te, Mg shares edges with 6 Ca and 6 Sc. Through its 6 Te, Sc shares edges with 4 Ca, 2 Mg and 4 Sc, and corners with 6 Ca.", "The formation energy is relative to fcc Ca, hcp Mg, hcp Sc (ferromagnetic in r²SCAN+rVV10, unlike the real metal; the moments lower that metal by about 40 meV per Sc atom) and trigonal Te.", "Weak moments appear on a coarse mesh of k-points, but not on the finest.", "Its Fermi level lies about 0.4 eV above a gap of about 0.8 eV, with 1 electron between them for every 15 atoms."], "on_the_method": {"known_error": "On compounds with a large volume per atom in our tests, it missed measured formation enthalpies by 0.06 eV per atom and volumes by 1.7% on average. Its competing phases and elements may have used any of our builds. Put on one zero, their energies agreed within 0.13 meV per atom in nine of ten, but about one magnetic run in fifty ended in another state."}}, "run_times": {"relaxation_and_ground_state": ["The learned potential PET-MAD, first guess at the structure, which DFT may not use (15 atoms): 12 s on 4 vCPUs (AMD EPYC).", "r²SCAN+rVV10 single point, 2 runs (15 atoms): 17 s (108 k-points, light settings) and 19 s (3×3×3 k-mesh, spin-polarised) on 4 vCPUs (Intel Xeon).", "r²SCAN+rVV10 single point, 5 runs (15 atoms): from 12 s (108 k-points, spin-polarised, light settings) to 31 s (6×6×6 k-mesh, spin-polarised) on 16 vCPUs, summing to 88 s.", "r²SCAN+rVV10 relaxation (15 atoms, 108 k-points, spin-polarised, 6 steps): 26 s on 16 vCPUs (Intel Xeon).", "r²SCAN+rVV10 single point with band energies (15 atoms, 5×5×5 k-mesh, bands at 65 k-points): 33 s on 16 vCPUs (Intel Xeon).", "r²SCAN+rVV10 single point with density of states (15 atoms, 50 k-points, 400-point k-mesh for the density of states): 21 s on 16 vCPUs (Intel Xeon).", "r²SCAN+rVV10+SOC single point with density of states (15 atoms, 50 k-points, 400-point k-mesh for the density of states): 49 s on 16 vCPUs (Intel Xeon).", "Together these used 61 vCPU-minutes."]}}